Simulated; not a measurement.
{"film": "amorphous In–Zn oxide (In:Zn = 2:1)", "defect": "one H in an oxygen vacancy", "method": "Plane-wave PAW DFT in VASP 6.6.1, with the potentials In_d, Ga_d_GW, Zn, O and H, at 450 eV, in a periodic amorphous cell of about 72 metal atoms, made self-consistent at the one k-point (¼, ¼, ¼). Each run begins with a rough one in PBEsol, which in a charged cell gives a BRMIX warning, as it starts from neutral atoms. Every run is a single point at a structure that r²SCAN relaxed in our DFT code, in a cell that a learned potential had quenched. A defect's structure is a minimum from a search about one site. It needn't be the lowest there, nor its charge the stable one. The cell has one defect for about 100 O, and a uniform background cancels any charge. Its O are matched to the perfect film's by the least movement, which also names any vacant site, and a distance from the defect is from the nearest of that site and its H. r²SCAN and LAK are meta-GGAs, and HSE06 is a screened hybrid. A quadrupole coupling, as NMR sees it, is C_Q = eQV_zz/h, where V_zz is the largest principal value in size of the electric field gradient at the nucleus, with the atoms at rest and no spin. η is that tensor's asymmetry, from 0 to 1, and near 1 the sign of C_Q means little. Q is 2.85783 for ²H, −25.58 for ¹⁷O, 772 for ¹¹⁵In, 107 for ⁷¹Ga and 122 for ⁶⁷Zn, in mb (Pyykkö, Mol. Phys. 116, 1328, 2018), the last good to 8%. The cores are frozen, so their polarisation is left out. The atoms described are any H, any hydroxyl's O, the nearest metal to any H on metal and, where electrons are trapped, the nearby metal or pair of metals whose spheres gain most s electrons in r²SCAN. Beside an H, those must also match the metals that hold the electrons in our DFT code. If that leaves no O or no metal, the most changed one is added, which is that within 4 Å whose 1s level the defect moves most, up or down. In, Ga and Zn count as bonded to O within 2.65, 2.35 and 2.5 Å, and to H within 2.45, 2.2 and 2.25, and H to O within 1.3.", "film's_making": "The film is modelled by 8 cubic, periodic and stoichiometric cells of 168 atoms, with no surface and no hydrogen of their own. A learned potential cooled each from a melt, at 30 K/ps from 1,900 to 700 K, at no pressure. Most compositions were cooled more slowly, but those like this one then tend to crystallise. r²SCAN relaxed the cells to zero pressure, though a cube keeps a shear stress of about 1 GPa, and aged them: it put a vacancy (neutral, and +2) or a proton at each O, or a hydride beside each metal atom, relaxed, undid that and relaxed again, and kept any form that was over 0.04 eV lower with no O–O or metal–metal bond. A wider search can still find lower ones. A sputtered or ALD film isn't made so, and its structure may differ.", "known_errors": "Against PySCF's r²SCAN with all electrons in 11 small molecules, the gradients at In, Ga and Zn were on average 10 to 12% too small with the usual potentials, and 2 to 4% with semicore ones, which free the next s and p shells. With either they were about 4% too small at O, and 3% too large at H. In four cells of amorphous InGaZnO₄, semicore potentials raised In's by 10%, Ga's by 9% and Zn's by 4%. No value here is corrected for that. In five defects' cells with the usual potentials, a cutoff of 600 eV or four k-points moved an element's in r²SCAN by under 1% on average. No larger cell was tried, and no second code has repeated a film.", "lab_check": "Against seven measured couplings of Zn, Ga and O in crystalline oxides and hydroxides, r²SCAN's median miss was 20%, which misses our bar of 15%, LAK's 20% and HSE06's 18%. r²SCAN's were 20 to 26% too small at three Ga, 43% at the one Zn, and up to 17% too large at three O. With semicore potentials, which we tried afterwards, its median miss was 18%. We found none at In or H, or in a film.", "series": "Quadrupole couplings: single H atoms in oxygen vacancies in amorphous In–Zn oxide (In:Zn = 2:1)", "cell": {"name": "cell 5, site 150", "atoms_with_no_defect": "In48 Zn24 O96", "side_Å": 12.98, "film's_density_g/cm³": 6.48}, "charge": "−1", "hydrogen_is": "H on metal", "metals_about_the_vacant_site_in_the_perfect_film": "In3", "atoms_within_4_Å_of_the_defect_or_described_below,_by_their_numbers_in_this_cell,_xyz_in_Å": "the vacant site: 2.25 0.05 -1.69; H 167: 0.00 0.00 0.00; In 6: 1.33 -1.02 -1.73; In 46: 1.25 1.23 0.22; Zn 59: 2.75 0.91 -3.41; Zn 50: 3.84 -1.26 -0.45; O 117: 1.04 -2.19 0.15; O 113: -1.74 -0.02 2.05; O 110: 2.88 -0.27 0.91; In 0: -2.57 0.76 0.34; O 75: 0.33 2.44 -1.33; O 122: -2.48 -1.26 -0.55; O 76: 5.12 0.06 -1.26; O 97: 2.87 2.50 -0.19; O 81: 0.48 2.28 1.89; In 8: -1.66 -2.14 1.28; O 86: -0.43 -0.63 -2.96; O 138: -2.24 1.35 -1.81; Zn 55: 5.03 -0.61 -3.13; In 31: 1.72 -1.76 2.07; O 121: 3.66 -0.47 -4.56; O 89: 1.32 1.69 -4.35; In 12: 4.70 2.11 -1.02; O 140: 4.08 2.39 -3.09; O 107: 1.18 -3.03 -2.44; O 85: 4.17 -2.82 -1.46; Zn 60: -2.48 -0.59 -2.40; In 36: -0.50 1.57 -3.35; In 1: -0.48 1.02 3.43; O 133: -0.23 -2.47 2.77; O 156: -2.33 2.85 0.72; O 157: 1.26 -0.41 3.58; Zn 66: 3.02 -3.49 -2.96", "about_this_form": ["This form is a minimum in r²SCAN, but not in HSE06. Relaxing it in HSE06 in our DFT code led to another structure, with a move of 0.5 Å. All values here, HSE06's included, are at r²SCAN's structure.", "A wider search in r²SCAN has since found a lower form at this site and charge.", "In r²SCAN this form's highest filled level lies over the conduction edge or within 0.3 eV of it, so in a larger cell the band may take its electrons.", "Its H is bonded as at charge +1, and metals nearby trap the two further electrons. Except in Ga-rich films with no In, such forms nearly always lie over their site's form at +1 in HSE06, even with the Fermi level at the conduction edge."], "nuclei": [{"nucleus": "²H of atom 167", "is": "an H on metal", "neighbours_(and_how_many_O_each_metal_has)": "In at 1.77 Å (4 O), In at 2.41 Å (3 O); nearest O at 2.43 and 2.69 Å", "C_Q_MHz": {"r²SCAN": 0.048, "LAK": 0.051, "HSE06": 0.049}, "η": {"r²SCAN": 0.21, "LAK": 0.2, "HSE06": 0.22}}, {"nucleus": "¹⁷O of atom 117", "is": "the most changed O within 4 Å", "neighbours_(and_how_many_O_each_metal_has)": "In at 2.04 Å (6 O), In at 2.08 Å (5 O), In at 2.23 Å (3 O)", "from_the_defect_Å": 2.43, "in_the_perfect_film": "In at 2.11 Å (5 O), In at 2.12 Å (6 O), In at 2.14 Å (6 O), In at 2.40 Å (6 O)", "moved_from_there_Å": 0.4, "in_the_perfect_film_in_r²SCAN": {"C_Q_MHz": 2.92, "η": 0.42}, "C_Q_MHz": {"r²SCAN": 3.91, "LAK": 3.58, "HSE06": 4.16}, "η": {"r²SCAN": 0.15, "LAK": 0.19, "HSE06": 0.11}}, {"nucleus": "¹¹⁵In of atom 46", "is": "the nearest metal to an H on metal", "neighbours": "O at 2.10, 2.12, 2.17 and 2.32 Å; H at 1.77 Å; nearest metal In at 2.98 Å", "from_the_defect_Å": 1.77, "in_the_perfect_film": "O at 2.03, 2.05, 2.13, 2.14 and 2.41 Å; nearest metal In at 3.09 Å", "moved_from_there_Å": 0.31, "in_the_perfect_film_in_r²SCAN": {"C_Q_MHz": -208, "η": 0.33}, "C_Q_MHz": {"r²SCAN": -346, "LAK": -344, "HSE06": -362}, "η": {"r²SCAN": 0.04, "LAK": 0.04, "HSE06": 0.04}}, {"nucleus": "¹¹⁵In of atom 6", "is": "a metal with a share of the trapped electrons", "neighbours": "O at 2.13, 2.18 and 2.23 Å; H at 2.41 Å; nearest metal Zn at 2.83 Å", "from_the_defect_Å": 1.41, "in_the_perfect_film": "O at 2.10, 2.14, 2.15, 2.16, 2.18 and 2.54 Å; nearest metal In at 3.09 Å", "moved_from_there_Å": 0.99, "s_electrons_gained_in_r²SCAN": 0.2, "in_the_perfect_film_in_r²SCAN": {"C_Q_MHz": 171, "η": 0.19}, "C_Q_MHz": {"r²SCAN": -301, "LAK": -317, "HSE06": -322}, "η": {"r²SCAN": 0.55, "LAK": 0.5, "HSE06": 0.51}}], "other_atoms_within_4_Å": {"columns": "the atom (and its neighbours), its distance from the defect in Å, C_Q in MHz in the perfect film in r²SCAN, the same here in r²SCAN, LAK and HSE06, and η here in r²SCAN", "rows": ["Zn 59 (3 O, was 4 O) 1.99 -12.8 19.8 19.4 19.8 0.67", "Zn 50 (3 O, was 4 O) 2.40 -22.3 40.4 40.8 40.8 0.70", "O 113 (In3Zn) 2.69 3.17 -2.98 -2.75 -3.19 0.98", "O 110 (In2Zn2) 2.70 -2.02 -2.26 -2.29 -2.22 0.36", "In 0 (5 O, was 6 O) 2.71 -157 -231 -228 -244 0.98", "O 75 (In4, was In3) 2.80 2.60 3.16 2.92 3.35 0.42", "O 122 (In2Zn2, was In3Zn2) 2.83 2.69 5.01 4.63 5.28 0.47", "O 76 (In2Zn2) 2.90 2.62 1.73 1.60 1.91 0.94", "O 97 (In3) 2.95 5.54 4.89 4.60 5.09 0.58", "O 81 (In4) 3.00 -2.30 -2.06 -1.94 -2.17 0.24", "In 8 (5 O, was 6 O) 3.00 166 212 209 225 0.22", "O 86 (In3Zn) 3.04 -3.47 -3.05 -2.87 -3.28 0.94", "O 138 (In4Zn) 3.18 2.53 -1.62 -1.55 -1.69 0.49", "Zn 55 (4 O) 3.20 -13.6 13.7 14.2 14.2 0.68", "In 31 (5 O) 3.22 106 -157 -156 -165 0.29", "O 121 (InZn3) 3.24 -3.21 -3.32 -3.11 -3.49 0.55", "O 89 (In2Zn) 3.26 5.67 5.31 4.86 5.59 0.60", "In 12 (5 O) 3.27 -154 185 -184 194 1.00", "O 140 (In3Zn) 3.29 -2.21 -2.51 -2.32 -2.62 0.68", "O 107 (In3Zn) 3.34 2.52 1.94 1.94 1.94 0.65", "O 85 (InZn2) 3.46 4.50 4.76 4.50 4.90 0.51", "Zn 60 (5 O) 3.50 -14.4 -18.5 -19.0 -19.4 0.28", "In 36 (6 O, was 5 O) 3.55 166 -107 -106 -113 0.68", "In 1 (6 O) 3.61 -174 163 162 170 0.95", "O 133 (In3Zn) 3.72 -2.14 -2.25 -2.11 -2.43 0.70", "O 156 (In3Zn) 3.75 -2.15 -2.78 -2.64 -2.91 0.23", "O 157 (In3Zn) 3.82 1.73 1.40 1.30 1.47 0.89", "Zn 66 (4 O) 3.84 19.4 17.8 18.1 18.0 0.62"]}, "run_times": ["r²SCAN ground state, with core levels and field gradients, in VASP, 2 runs (168 atoms): 785 to 809 s each on 16 vCPUs (AMD EPYC).", "LAK ground state, with core levels and field gradients, in VASP (168 atoms): 924 s on 16 vCPUs (AMD EPYC).", "HSE06 ground state, with core levels and field gradients, in VASP (168 atoms): 3,279 s on 16 vCPUs (AMD EPYC)."]}